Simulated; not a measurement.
{"formula": "BaAl4O7", "space_group": "Pnma", "property": "point defect", "of": {"defect": "C on O's site", "site": ["O", "8d", 0.1899, 0.5312, 0.1453]}, "method": {"name": "r²SCAN supercell at one k-point, searched from several starting structures in PBEsol, relaxed in VASP, given its energies by single points in our DFT code, corrected for its size, and set against HSE06's band edges", "program": "VASP 6.6.1 for the supercells' structures, with our DFT code for their energies, our DFT code for the band edges and the permittivity, and pydefect 0.10.1 for the correction", "known_error": "Twenty-four acceptors' levels were 0.26 eV from measured ones on average, and mostly too deep; formation energies were 0.5 eV off for Schottky and Frenkel pairs, nearly all in halides, and a like calculation of neutral oxygen vacancies was 0.8 eV off. All those tests but the oxygen vacancies' had VASP's energies for the supercells, and not our DFT code's. The cells weren't relaxed again in our DFT code, which would usually change the energies only slightly. A capture's relaxation and emission peak are more sensitive to that."}, "notes": ["The remaining notes are on the crystal's structure and ground state.", "The gap in r²SCAN is typically 20 to 30% too narrow, by our tests."], "caution": "Some of these results are doubtful; see the notes after them.", "values": {"host_band_gap_eV": 6.03, "stable_charges": null, "transition_levels": [{"charges": "+4/0", "above_valence_band_eV": null, "below_conduction_band_eV": null}, {"charges": "0/-1", "above_valence_band_eV": null, "below_conduction_band_eV": null}, {"charges": "-1/-2", "above_valence_band_eV": 4.19, "below_conduction_band_eV": 1.84}], "formation_energy_with_fermi_level_at_valence_band_top_eV": {"+4": null, "+3": -4.36, "+2": null, "+1": 1.61, "0": null, "-1": 7.13, "-2": 11.32}, "formation_energy_with_fermi_level_in_mid_gap_eV": null, "growth_for_these_energies": {"favours_the_defect": "most", "chemical_potentials_from_elements_at_0_K_eV": {"C": 0.0, "O": -5.28}, "in_equilibrium_with": ["the phases into which the crystal would decompose, in its place", "elemental C", "solid Ba₂Al₆O₁₁ (structure by analogy)", "solid Ba₇Al₆₄O₁₀₃ from the Materials Project", "solid Al₄C₃ from the Materials Project"]}, "unpaired_electrons": {"+4": 0, "0": 0, "-1": 1, "-2": 0}}, "structure": {"cell": {"a": 10.264, "b": 12.891, "c": 4.898}, "sites": [["Ba", "4c", 0.1664, 0.25, 0.2266], ["Al", "8d", 0.0922, 0.6319, 0.2937], ["Al", "8d", 0.1569, 0.0016, 0.7997], ["O", "4c", 0.3384, 0.25, 0.7082], ["O", "8d", 0.0693, 0.1162, 0.8024], ["O", "8d", 0.1097, 0.6134, 0.6454], ["O", "8d", 0.1899, 0.5312, 0.1453]], "relaxed_in": "r²SCAN", "starting_structure": "a calculated one from the Materials Project"}, "ground_state": {"method": "r²SCAN", "program": "our DFT code", "energy_above_hull_meV_per_atom": 40, "magnetic_order": "none"}, "notes_on_the_results": {"notes": ["Charges from +4 to −2 were calculated, in a supercell of 96 atoms whose images lie 9.8 Å apart. There, at one mean-value k-point, away from Γ, VASP relaxed 24 defect structures with PBEsol, and then, with r²SCAN, the best at each charge that the defect held. A relaxation stops, often at its first step in the second functional, once it is predicted to gain under 4 meV more in the first or 8 meV in the second, and that gain is counted. One that runs out of steps may have up to 50 meV left. The size correction (after Kumagai and Oba) uses a static permittivity of 8.6 to 16.8 by axis. Of three sites it is on the one that is lowest at a charge of −2, by 0.87 and 1.64 eV in PBEsol. Its other charges were started only there, and on another site its levels may differ. Of the four sites that O has, only three were calculated.", "Aligned by the mean electrostatic potential, HSE06's valence-band top lies 0.82 eV below r²SCAN's, and its conduction-band bottom 0.17 eV above r²SCAN's, whose gap is 5.05 eV with the supercell's settings. Unless it is said below, a deep level stays put while those edges move, so its depth changes by that edge's shift.", "The formation energies and levels are from single points in our DFT code with r²SCAN, at the same k-point, on the structures that VASP relaxed: the perfect cell's and the defect's at charges of +4, +3, +2, +1, 0, −1 and −2. The elements' energies are our DFT code's too, as the chemical potentials are. The structures, the spins, the orbitals that decide which states count and the relaxation that follows a capture are VASP's. So are r²SCAN's own gap and band edges above.", "At a charge of −2, it has 3 Al at 1.90 Å, where O had 3 Al at 1.79 Å, and lies 0.6 Å off the site. At a charge of −1, with one unpaired electron and 76% of the atoms' spin on one C, it has 3 Al at 1.91 Å, where O had 3 Al at 1.79 Å, and lies 0.4 Å off the site. At a charge of +4, it has 2 O at 1.28 to 1.36 Å, where O had 3 Al at 1.79 Å (of which 3 Al are now 2.10 to 2.72 Å away), and lies 0.8 Å off the site, and one O atom has moved 1.7 Å towards the defect's site.", "At a charge of +2 it or the atoms near it can rearrange, but the best such structure that was found didn't come out stable: it has 2 O at 1.48 to 1.55 Å and 1 Al at 1.92 Å, where O had 3 Al at 1.79 Å (of which 2 Al are now 2.06 to 2.51 Å away), and lies 1.1 Å off the site, and 2 O atoms have moved 1.3 to 1.5 Å towards the defect's site.", "These energies put the crystal 40 meV per atom above its competing phases of other formulas, so it is taken as level with them, which narrows the chemical potentials' range or fixes them.", "At a charge of +4 and +2 at least one starting structure didn't settle, or rearranged the whole cell, and is left out.", "The closed shell at a charge of 0 came out unstable beside a stable open one, from whose structure it wasn't started. So a lower form or spin of it may have been missed, and its energy and levels aren't settled. That charge may be the lowest in mid-gap, so the energy there isn't settled.", "These numbers aren't settled, and are only for information. With the Fermi level at the valence-band top, the formation energy came out at 4.82 eV at a charge of 0.", "O₂ is taken as no richer than at 1000 K and 1 bar, and all else is at 0 K. With the Fermi level near enough to the valence-band top, or less than 0.37 eV below the conduction-band bottom, its energy is below zero, so it would form until it had pushed the Fermi level back.", "Its structure at a charge of 0 isn't described here, and may differ by bonds that are broken or made. No charge more positive than +4 was calculated, though it may reach one, so a level may be missing, and the formation energy too high. Only the nearest neighbours are listed, so longer bonds may be left out. HSE06 often makes so wide a gap too narrow, by a few tenths of an eV or, in the widest, by over 2 eV, so levels may lie further from one edge or both than is given, and one just inside the true gap may be missed. The edges' error also passes into the formation energies of charged states, and of those with a shallow or localised carrier.", "At one or more charges, the potentials at the distant atoms, on which the correction for the supercell's size is aligned, disagree among themselves. So that correction is unusually uncertain there, and the values that it's likeliest to spoil aren't given.", "With two or more holes, this defect may have a lower structure than the search found, since the atoms around it can then bond or move in more ways than were tried. So the values that this is likeliest to change aren't given, and the others are for the structures that were found.", "The remaining notes are on the crystal's structure and ground state.", "The crystal's relaxation began in space group Pmc2_1 with 48 atoms in the primitive cell, and ended within 0.03 Å of the higher symmetry of space group Pnma.", "Another structure of this formula, one built by analogy with a form of SrAl₄O₇, in space group C2/c, lies 24 meV per atom below the crystal."]}, "run_times": {"this_property": ["Our DFT code, r²SCAN single point, 9 runs: from 25 s (96 atoms, 1 k-point, charged cell) to 74 s (96 atoms, 1 k-point, spin-polarised, charged cell) on 4 vCPUs (Intel Xeon), summing to 7.5 min.", "Our DFT code, r²SCAN single point (48 atoms, 72 k-points): 41 s on 16 vCPUs (Intel Xeon).", "Our DFT code, HSE06 single point with band energies (48 atoms, 8 k-points, bands at 1 k-point): 91 s on 32 vCPUs (AMD EPYC).", "Our DFT code, r²SCAN single point with band energies (48 atoms, 32 k-points, bands at 4 k-points): 15 s on 16 vCPUs (AMD EPYC).", "Our DFT code, r²SCAN DFPT Γ-point phonons, permittivity and Born charges with their ground state (48 atoms, 16 k-points, further k-points of its own for the field's response): 4.8 min on 16 vCPUs (Intel Xeon).", "pydefect, finite-size charge corrections, 29 runs: 2 to 3 s each on 4 vCPUs, summing to 65 s.", "Its runs, timed or not, include those on the perfect crystal, and any on an element, but not those behind its hull of competing phases."]}}